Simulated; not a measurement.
{"formula": "ZrRu4Al3", "space_group": "P4/mmm", "property": "orbital make-up of the electronic states", "method": {"name": "r²SCAN, with Löwdin's projections of the states", "program": "our DFT code", "known_error": "In our tests on 61 crystals, our DFT code and VASP agreed within 0.05 eV on a centre and 1 point on a share nine times in ten, but another choice of orbitals often changes a share by 10 to 60% of itself, and typically moves a centre by 0.1 eV, or by 0.3 for an early metal's d and 0.7 for a metal's p."}, "notes": ["Our DFT code projects the states on free atoms' orbitals, made orthogonal by Löwdin's method, and our own script averages over energy, so counts and shares are approximate.", "A shell's centre is the mean energy of the middle 80% of its filled states, over all its element's atoms, and its marks are the means around their 10% and 90% points. Its count includes its share of the bonds, so a formally empty shell has one too.", "Energies are from the Fermi level, and states are counted down to −12 eV, or −17 for Zr 4d and Al 3p. A shell may have gaps between its marks, so its centre is a mean and needn't be a level. Weight in a distant band can pull a mark far out, and the centre too.", "Densities of states are of both spins, and are converged to about 5%, except beside narrow peaks and in dips. Those at the Fermi level are averaged over about 0.1 eV, so beside a steep edge they take in its tail.", "The rest of the states lies in shells that aren't named, such as most elements' outer s, or in no orbital, as between the atoms. Most metals' empty p shells aren't projected on, so their neighbours' counts and shares take in part of that weight."], "structure": {"cell": {"a": 4.322, "c": 6.128}, "sites": [["Zr", "1a", 0, 0, 0], ["Ru", "4i", 0, 0.5, 0.263], ["Al", "1b", 0, 0, 0.5], ["Al", "1c", 0.5, 0.5, 0], ["Al", "1d", 0.5, 0.5, 0.5]], "relaxed_in": "r²SCAN", "starting_structure": "a calculated one from the Alexandria database"}, "values": {"filled_shells": {"Zr 4d": {"electrons_per_atom": 2.9, "centre_eV": -2.67, "lower_mark_eV": -5.1, "upper_mark_eV": -0.8}, "Ru 4d": {"electrons_per_atom": 7.5, "centre_eV": -2.05, "lower_mark_eV": -4.3, "upper_mark_eV": -0.5}, "Al 3p": {"electrons_per_atom": 2.0, "centre_eV": -3.29, "lower_mark_eV": -6.3, "upper_mark_eV": -0.9}}, "states_at_the_fermi_level_per_eV_per_atom": 0.73, "mean_states_per_eV_per_atom_in_ranges_from_the_fermi_level": {"−1.5 to 0 eV": 1.22, "−0.3 to 0 eV": 0.86, "0 to 0.3 eV": 0.53, "0 to 1.5 eV": 0.24}, "shares_at_the_fermi_level_percent": {"Ru 4d": 81, "Al 3p": 9, "Zr 4d": 3, "the rest": 7}, "states_at_the_fermi_level_per_eV_per_atom_of_its_element": {"Zr 4d": 0.2, "Ru 4d": 1.18, "Al 3p": 0.18}}, "ground_state": {"method": "r²SCAN", "program": "our DFT code", "energy_above_hull_meV_per_atom": 0, "magnetic_order": "none"}, "notes_on_the_results": {"notes": ["Within 1.5 eV of the Fermi level the density of states, per eV and atom and averaged over about 0.1 eV, is highest (1.53) at −1.45 eV. Within 1.5 eV of the Fermi level it is lowest (0.077) at +1.35 eV."]}, "run_times": {"this_property": ["Our DFT code, r²SCAN single point with density of states (8 atoms, 384 k-points, 2,475-point k-mesh for the density of states): 28 s on 4 vCPUs (AMD EPYC)."]}}